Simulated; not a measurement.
{"formula": "C5H3Ag2N3O5", "space_group": "P2_1/c", "property": "Bader charges", "method": {"name": "r²SCAN+rVV10, with Bader's analysis of the density", "program": "our DFT code", "known_error": "In our tests on over 100 crystals, our DFT code's and VASP's mean charges of an element differed by 0.01 e in the median, and by about 0.3 e at most, in perchlorates, where our DFT code's match a calculation with all the electrons."}, "notes": ["Sites are numbered by element in the order of the structure's list, and are given only where an element's atoms differ by 0.05 e or more.", "A Bader charge is not an oxidation state: in a salt it's usually smaller, and in an alloy it also counts how the atoms share the space.", "Our own script averages the atoms' charges, and gives any maximum of the density on a bond between two like atoms of a non-metal or metalloid to those atoms.", "The remaining notes are on the crystal's structure and ground state.", "r²SCAN+rVV10 puts Cu's and Ag's filled d levels too high, so such a compound's gap is typically 0.6 to 1.1 eV too narrow, and can close."], "caution": "The crystal's structure or ground state is in some doubt; see the notes after the results.", "structure": {"cell": {"a": 9.006, "b": 5.807, "c": 14.67, "beta": 93.72}, "sites": [["Ag", "4e", 0.1385, 0.1675, 0.1861], ["Ag", "4e", 0.2558, 0.4959, 0.3196], ["C", "4e", 0.0152, 0.6702, 0.1325], ["C", "4e", 0.134, 0.612, 0.0686], ["C", "4e", 0.1688, 0.7278, 0.503], ["C", "4e", 0.3037, 0.1352, 0.5134], ["C", "4e", 0.3314, 0.5222, 0.9447], ["O", "4e", 0.0198, 0.0239, 0.3101], ["O", "4e", 0.0416, 0.1322, 0.8786], ["O", "4e", 0.3051, 0.6517, 0.7282], ["O", "4e", 0.457, 0.1291, 0.738], ["O", "4e", 0.4574, 0.6067, 0.6202], ["N", "4e", 0.2033, 0.0919, 0.5744], ["N", "4e", 0.2646, 0.7271, 0.9401], ["N", "4e", 0.4352, 0.6293, 0.7024], ["H", "4e", 0.1153, 0.5613, 0.5002], ["H", "4e", 0.3625, 0.2019, 0.0191], ["H", "4e", 0.4084, 0.0171, 0.393]], "relaxed_in": "r²SCAN+rVV10", "starting_structure": "a measured one from the Crystallography Open Database"}, "values": {"mean_charges_e": {"Ag": 0.7, "C": 0.8, "O": -0.83, "N": -0.55, "H": 0.14}, "charges_of_unlike_sites_e": {"C1": 1.75, "C2": 0.55, "C3": 0.59, "C4": 0.54, "C5": 0.56, "O1": -1.22, "O2": -1.23, "O3": -0.58, "O4": -0.57, "O5": -0.55, "N1": -1.27, "N2": -1.27, "N3": 0.88}, "mean_basin_volumes_Å3": {"Ag": 18.9, "C": 7.7, "O": 13.6, "N": 10.6, "H": 5.0}}, "ground_state": {"method": "r²SCAN+rVV10", "program": "our DFT code", "energy_above_hull_meV_per_atom": 451, "magnetic_order": "none"}, "notes_on_the_results": {"notes": ["The remaining notes are on the crystal's structure and ground state.", "Its volume ends 5% smaller than in the measured structure from which it began."]}, "run_times": {"this_property": ["Our DFT code, r²SCAN+rVV10 single point with Bader charges (72 atoms, 60 k-points): 35 s on 16 vCPUs (AMD EPYC)."]}}